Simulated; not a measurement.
{"formula": "Mg(VO)2(PO4)2", "space_group": "C2/m", "property": "lattice thermal conductivity", "of": {"temperature_K": 600}, "method": {"name": "the phonons' Boltzmann equation with three-phonon, four-phonon and isotope scattering but none by spins, and wave-like tunnelling between branches, on forces from r²SCAN+U", "program": "The DFT code, phono3py 4.13 and FourPhonon 1.3, with our own scripts for the force constants", "known_error": "In our test of r²SCAN near 300 K on 44 crystals that are bonded in three dimensions, it lay typically 13% above single crystals' measured values and 50% above polycrystals', and one in ten was off by a factor of 2. None of those was a metal or a magnet, or held hydrogen."}, "notes": ["The crystal is taken as perfectly ordered, and any mixing of its elements on one kind of site, as in a solid solution, would usually lower the conductivity, and greatly if their masses differ widely.", "The conductivity is a mean over directions, for the perfect lattice as it is at 0 K, whether or not that survives to this temperature.", "The force constants were fitted to the forces in 48 randomly displaced supercells, with Born charges found by perturbation theory with PBEsol+U, on the crystal as relaxed in that, with a U of 2.4 eV on V.", "The forces are those of the antiferromagnetic state that was calculated, at 0 K. Heat that the spins carry is left out, and so is their scattering of phonons. That scattering would lower the lattice's part, above all where the spins are disordered. In our test at 300 K, MnF₂, MnO and MnTe, and NiO and Fe₂O₃ with a U, came out at 0.7 to 1.4 times their measured conductivities, but Cr₂O₃ at 3.4 times.", "The strongest bonds set the cubic forces' share, which says little of a loosely held atom.", "The carriers' medians are weighted by the heat that each mode carries, and that of the free path needn't be the product of the other two. These medians follow whichever modes still carry the heat, so more scattering can raise them.", "Branches are counted from the lowest at each wavevector.", "The phonons' mesh has 490 wavevectors, and a listed mode's share of the heat is that of all its equivalent wavevectors together. The modes nearest Γ also stand for the longer waves that the mesh misses, so their shares, and those of the lowest frequencies, depend on the mesh. The four-phonon rates are sampled at random, so the lifetime and share of a mode that is scattered mostly that way can be far off.", "Tunnelling between branches is in the conductivity, and is left out of the shares of the heat and of the medians.", "An element's sites are numbered in the order in which the structure lists them.", "The heat capacity and the diffusivity too are the vibrations' alone.", "Wavevectors q are in the reciprocal axes of the conventional cell.", "The remaining notes are on the crystal's structure and ground state.", "r²SCAN+U can choose the wrong magnetic order, or give one to a crystal that really has none.", "A U can give moments to a compound with one d electron that really has none, as it does the metal SrVO₃, and VO₂, whose ions really pair."], "values": {"conductivity_W_per_m_K": 3.9, "conductivity_by_axis_W_per_m_K": {"a": 2.9, "b": 4.6, "c": 4.2}, "isotopically_pure_conductivity_W_per_m_K": 3.9, "conductivity_in_100_nm_grains_W_per_m_K": 3.3, "conductivity_by_axis_within_one_100_nm_grain_W_per_m_K": {"a": 2.6, "b": 3.9, "c": 3.4}, "frequency_below_which_heat_is_carried_in_100_nm_grains_cm-1": {"50%": 105, "90%": 427}, "percent_of_heat_by_the_lowest_three_branches_in_100_nm_grains": 58, "lattice_thermal_diffusivity_mm2_per_s": 1.3, "isochoric_heat_capacity_MJ_per_m3_K": 3.06, "heat_carriers": {"median_free_path_nm": 9.8, "median_speed_km_per_s": 3.5, "median_lifetime_ps": 2.5, "percent_of_heat_capacity_that_carries_half_the_heat": 1.0}, "frequency_below_which_heat_is_carried_cm-1": {"50%": 87, "90%": 363}, "percent_of_heat_by_frequency_cm-1": {"0 to 100": 56, "100 to 200": 25, "200 to 300": 7, "300 to 400": 3, "400 to 500": 2, "500 to 600": 1, "600 to 700": 0, "700 to 800": 0, "800 to 900": 0, "900 to 1000": 2, "over 1000": 4}, "percent_of_heat_by_branch": {"1": 24, "2": 27, "3": 14, "4": 5, "5": 4, "6": 2, "7 to 45": 25}, "modes_that_carry_the_most_heat": [{"branch": 2, "at": "q = (0, 1/7, 0)", "equivalent_wavevectors": 2, "frequency_cm-1": 28, "speed_km_per_s": 3.8, "lifetime_ps": 37, "percent_of_heat": 2.8}, {"branch": 1, "at": "q = (0, 0, 1/7)", "equivalent_wavevectors": 2, "frequency_cm-1": 27, "speed_km_per_s": 3.5, "lifetime_ps": 42, "percent_of_heat": 2.7}, {"branch": 2, "at": "q = (0, 0, 1/7)", "equivalent_wavevectors": 2, "frequency_cm-1": 31, "speed_km_per_s": 4.1, "lifetime_ps": 27, "percent_of_heat": 2.4}, {"branch": 3, "at": "q = (0, 0, 1/7)", "equivalent_wavevectors": 2, "frequency_cm-1": 68, "speed_km_per_s": 8.4, "lifetime_ps": 5.8, "percent_of_heat": 2.2}, {"branch": 3, "at": "q = (1/5, 1/7, 0)", "equivalent_wavevectors": 4, "frequency_cm-1": 75, "speed_km_per_s": 7.5, "lifetime_ps": 4.2, "percent_of_heat": 2.2}, {"branch": 2, "at": "q = (0, 1/7, 1/7)", "equivalent_wavevectors": 4, "frequency_cm-1": 64, "speed_km_per_s": 5.7, "lifetime_ps": 6.7, "percent_of_heat": 2.0}, {"branch": 1, "at": "q = (1/5, 1/7, 0)", "equivalent_wavevectors": 4, "frequency_cm-1": 39, "speed_km_per_s": 4.0, "lifetime_ps": 12, "percent_of_heat": 1.9}, {"branch": 1, "at": "q = (0, 1/7, 1/7)", "equivalent_wavevectors": 4, "frequency_cm-1": 37, "speed_km_per_s": 3.7, "lifetime_ps": 13, "percent_of_heat": 1.7}], "heat_capacity_weighted_anharmonic_linewidth_percent_of_frequency": 3.2, "cubic_forces_at_classical_thermal_displacements_percent_of_harmonic": 19, "four_phonon_percent_of_heat_carrying_phonons_scattering": 25, "tunnelling_percent_of_conductivity": 15}, "structure": {"cell": {"a": 8.817, "b": 6.372, "c": 6.362, "beta": 101.23}, "sites": [["Mg", "2a", 0, 0, 0], ["V", "4i", 0.3273, 0, 0.7927], ["P", "4i", 0.2725, 0, 0.2645], ["O", "4i", 0.1446, 0, 0.7873], ["O", "4i", 0.3461, 0, 0.498], ["O", "4i", 0.4002, 0, 0.1266], ["O", "8j", 0.1585, 0.1854, 0.1968]], "relaxed_in": "r²SCAN+U (U = 1 eV on V)", "starting_structure": "a calculated one from the Materials Project"}, "ground_state": {"method": "r²SCAN+U", "program": "dft", "energy_above_hull_meV_per_atom": 28, "magnetic_order": "antiferromagnetic"}, "notes_on_the_results": {"notes": ["The conductivity would be 35% higher without four-phonon scattering, and unchanged in the relaxation-time approximation.", "Our own correction for the longest sound waves, which phono3py's mesh samples poorly, gives 11% of the conductivity.", "The grains' walls are taken to scatter every phonon. The conductivity in grains includes 0.57 W/(m K) of tunnelling, which was calculated again with the walls' scattering added to the modes' widths. The values by axis within one grain include tunnelling.", "Tunnelling isn't calculated again for the mean values without four-phonon scattering and with one isotope of each element, but is held at 0.57 W/(m K).", "By the fitted force constants, the lowest optical mode at Γ is 94 cm⁻¹, with 95% of its kinetic energy on O (39% on O4 and 32% on O2); and the lowest mode of the waves that double the cell, at q = (0, 0, 1/2), is 66 cm⁻¹, moving the atoms mostly along b, with 53% of its kinetic energy on O (22% on O1 and 22% on O4), 24% on V and 21% on Mg. A mode can be low because its atoms are heavy, so these shares needn't show which atom is held most loosely.", "A separate calculation of its harmonic spectrum, by frozen waves, found no imaginary mode at its own wavevectors.", "The remaining notes are on the crystal's structure and ground state.", "The crystal lies 28 meV per atom above another structure of this formula, one built by analogy with a form of NiV₂P₂O₁₀, in space group P2_1/c."]}, "run_times": {"this_property": ["Drawing of randomly displaced supercells: 2 s on 4 vCPUs (AMD EPYC).", "r²SCAN+U single point, 52 runs (spin-polarised): from 12 s (90 atoms, 2 k-points) to 3.1 min (150 atoms, 2×2×2 k-mesh) on 16 vCPUs, summing to 34 min.", "PBEsol+U single point, 2 runs (30 atoms, 30 k-points, spin-polarised): 16 to 19 s each on 4 vCPUs.", "PBEsol+U single point (30 atoms, 120 k-points, spin-polarised): 19 s on 16 vCPUs (AMD EPYC).", "PBEsol+U search for the lowest filling of the orbitals (30 atoms, 9 k-points, spin-polarised, light settings): 8 s on 4 vCPUs (Intel Xeon).", "PBEsol+U relaxation (30 atoms, 30 k-points, spin-polarised, 6 steps): 16 s on 16 vCPUs (Intel Xeon).", "PBEsol+U single point with band energies, 3 runs (30 atoms, 120 k-points, spin-polarised): from 21 s (bands at 15 k-points) to 28 s (bands at 74 k-points) on 16 vCPUs (AMD EPYC), summing to 76 s.", "PBEsol+U DFPT permittivity and Born charges with their ground state (30 atoms, 42 k-points, further k-points of its own for the field's response, spin-polarised): 2.5 min on 16 vCPUs (AMD EPYC).", "phono3py and FourPhonon, phonon Boltzmann transport with three-phonon scattering and randomly sampled four-phonon processes, after a fit of force constants to given forces (15 atoms, 490 three-phonon q-points): 5.7 min on 16 vCPUs (AMD EPYC).", "Together these used 12 vCPU-hours."]}}